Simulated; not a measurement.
{"formula": "MgNi6ZnN2", "space_group": "Fm-3m", "property": "optical response and colour of a metal", "method": {"name": "r²SCAN", "program": "dft", "known_error": "In our tests on 21 metals, its reflectance near 633 nm missed the measured one by 4 percentage points in the median, but by 19 to 28 in copper, TiN and AuAl₂, and in an earlier test by 38 in VN."}, "notes": ["The spectrum is that of independent particles, without local fields or spin–orbit coupling. The free electrons' damping isn't calculated, but taken as 0.1 eV. The transitions between bands are smeared by 0.1 eV, and their lifetimes, which would smooth peaks and dips, are left out.", "A reflectance is a flat surface's at normal incidence, and the colour is that of its mirror reflection in daylight. They and ε are means over polarisations. The film is free-standing and has that mean ε, and the sunlight is AM1.5G. The sphere is far smaller than the wavelength, and a value for a range is a mean over photon energy. The dip is the lowest clear local minimum from 390 to 750 nm, and its place is only rough.", "The lowest plasmon is taken as the first energy at which ε₁ rises through zero with an ε₂ under 2, or under 5 if that zero is sharp. The strongest peak of energy loss can lie far higher. Over 8 eV ε₁ often grazes zero, so the plasmon can be many eV wide, and another zero could have counted. Its energy hasn't been tested against measurement."], "values": {"unscreened_plasma_energy_of_free_electrons_eV": 3.52, "lowest_plasmon_eV": 13.11, "interband_onset_eV": null, "reflectance_percent": {"450 nm": 42, "550 nm": 33, "633 nm": 45, "650 nm": 46}, "permittivity_at_633_nm": {"ε1": -0.36, "ε2": 11}, "dip_in_reflectance": {"wavelength_nm": 510, "reflectance_percent": 32}, "interband_ε2": {"0.5 eV": 60, "0.75 eV": 17, "1 eV": 13, "1.25 eV": 11, "1.5 eV": 12, "2 eV": 10, "3 eV": 13, "5 eV": 9.0}, "plasmonic_quality_−ε1/ε2_at_633_nm": 0.03, "colour_CIELAB": {"L*": 66, "a*": 12, "b*": -7, "C*": 14}, "sunlight_absorbed_by_an_opaque_piece_percent": 52, "daylight_through_a_10_nm_film_percent": 45, "absorption_of_a_small_sphere_in_water_um2_per_um3": {"400 to 700 nm": 17, "700 to 1350 nm": 9.8}, "mean_interband_ε2_from_800_to_2500_nm": 17}, "structure": {"cell": {"a": 7.5}, "sites": [["Mg", "4a", 0, 0, 0], ["Ni", "24d", 0, 0.25, 0.25], ["Zn", "4b", 0.5, 0.5, 0.5], ["N", "8c", 0.25, 0.25, 0.25]], "relaxed_in": "r²SCAN", "starting_structure": "a calculated one, made by putting other elements into a structure from the Materials Project or the Crystallography Open Database and relaxing it with the learned potential PET-OMat"}, "ground_state": {"method": "r²SCAN", "program": "dft", "energy_above_hull_meV_per_atom": 58, "magnetic_order": "none"}, "notes_on_the_results": {"notes": ["The mean ε₁ first rises through zero at 1.35 eV, but with an ε₂ of 11 that is too damped to count as a plasmon. The lowest zero that is sharp, or has little loss, is the plasmon at 13.11 eV.", "Up to 8 eV, the mean ε₂ of the transitions between bands has local peaks of 14 at 1.7 eV and 14 at 2.8 eV. It is already over 1 at 0.3 eV, the lowest energy that is looked at, so no onset is given. A clear window, in which it stays under 1 just above the plasmon, is looked for only where the plasmon lies under 5 eV.", "Between 0.5 and 5 eV, a small sphere of it in water absorbs with its most prominent peak at 2.07 eV, where its cross-section for each volume is 21 μm² per μm³ and ε is 0.71 + 8.5i. By 5 eV that cross-section has risen further, to 45. The sphere's plasmon needs ε₁ near −3.5 and a small ε₂."]}, "run_times": {"this_property": ["r²SCAN single point with independent-particle optics (10 atoms, 8×8×8 k-mesh, 137 bands, k·p interpolation between the k-points): 60 s on 4 vCPUs (AMD EPYC)."]}}